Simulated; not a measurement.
{"formula": "LuNi7O12", "space_group": "Im-3", "property": "a calculation that gave no result", "of": {"calculation": "magnetocrystalline anisotropy", "settings": {"functional": "r2SCAN", "self-consistent": false}}, "method": {"name": "magnetocrystalline anisotropy, for the crystal as relaxed in r²SCAN+U (U = 2.4 eV on Ni)", "program": "dft"}, "notes": ["The remaining notes are on the crystal's structure and ground state.", "r²SCAN+U can choose the wrong magnetic order, or give one to a crystal that really has none."], "caution": "The crystal's structure or ground state is in some doubt; see the notes after the results.", "structure": {"cell": {"a": 7.174}, "sites": [["Lu", "2a", 0, 0, 0], ["Ni", "6b", 0, 0.5, 0.5], ["Ni", "8c", 0.25, 0.25, 0.25], ["O", "24g", 0, 0.1735, 0.3056]], "relaxed_in": "r²SCAN+U (U = 2.4 eV on Ni)", "starting_structure": "a calculated one from the Open Quantum Materials Database"}, "ground_state": {"method": "r²SCAN+U", "program": "dft", "energy_above_hull_meV_per_atom": 90, "magnetic_order": "ferromagnetic"}, "notes_on_the_results": {"notes": ["No orbital moments are given, since the spins' response to spin–orbit coupling could not be solved. By its cubic symmetry the crystal has no anisotropy of second order.", "The remaining notes are on the crystal's structure and ground state.", "The Ni ions lie on a symmetry axis and, by a rough count from the net moment, may have their d level partly filled, and no run started from a Jahn–Teller distortion that alternates from ion to ion. So r²SCAN+U could have missed a gap that needs such a distortion, or an order of the orbitals or charges.", "The crystal comes out as a metal with its U, which suits insulators: a U favours moments, and an order of charges or orbitals that would open a gap can be missed."]}, "run_times": {"this_calculation": ["r²SCAN single point with force-theorem magnetic anisotropy, stopped by an error (20 atoms, 6×6×6 k-mesh, spin-polarised): 34 s on 16 vCPUs (AMD EPYC)."]}}